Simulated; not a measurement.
{"formula": "TaN", "space_group": "P-6m2", "property": "dilute substitutional solute", "of": {"solute": "Zn"}, "method": {"name": "r²SCAN supercell, relaxed in a fixed cell and corrected for its strain", "program": "dft", "known_error": "In pure non-magnetic metals, plain r²SCAN missed 22 measured heats of solution by 0.13 eV on average and up to 0.5, 32 changes of volume by 0.6 Å³ and up to 3.8, with transition metals' the worst, and 18 bindings with a vacancy by 0.07 eV and up to 0.2, and all three heats at saturation were 0.3 to 0.7 eV too high; no compound was checked."}, "notes": ["One atom of Zn took the place of one of Ta or N in a supercell of 64 atoms that repeats every 9.7 Å, and the atoms were relaxed in the fixed cell. Each of two unlike sites was calculated.", "No site between the atoms was calculated. Each relaxation kept its starting symmetry, so a lower form with less would have been missed. Zero-point motion and the entropy of vibrations are left out.", "The values leave out spin–orbit coupling.", "The remaining notes are on the crystal's structure and ground state.", "A real form can lie above another if it is made at high pressure or temperature. DFT can also misrank two forms, as r²SCAN puts rutile above anatase, and hcp Co above bcc."], "values": {"replaces": "Ta", "heat_of_solution_from_its_element_eV": 2.74, "chemical_potential_of_the_replaced_atom_for_that_heat_from_its_element_eV": -1.59, "heat_of_solution_at_saturation_eV": 2.74, "change_of_volume_Å3_per_solute_atom": -0.6}, "structure": {"cell": {"a": 2.936, "c": 2.885}, "sites": [["Ta", "1a", 0, 0, 0], ["N", "1d", "1/3", "2/3", 0.5]], "relaxed_in": "r²SCAN", "starting_structure": "a measured one from the Crystallography Open Database"}, "ground_state": {"method": "r²SCAN", "program": "dft", "energy_above_hull_meV_per_atom": 22, "magnetic_order": "none"}, "notes_on_the_results": {"notes": ["Its heat of solution on Ta is 2.74 eV, counted from hcp Zn (space group P6_3/mmc). That is for the growth of the host that favours the solute most, with a chemical potential, counted from the element at 0 K, of −1.59 eV for Ta, in equilibrium with solid Ta₃N₅ from the Materials Project. It would be 7.29 eV on N, in the growth that favours each. So those differences aren't site preferences. In a growth in which the host is poorest in Ta, the Zn prefers the site of Ta to that of N by 5.71 eV. In a growth in which the host is poorest in N, the Zn prefers the site of Ta to that of N by 3.40 eV. None of the compounds of Zn that were calculated would form first in that growth, so the heat at saturation is the same. The higher that is, the less dissolves.", "Relaxing moves the nearest atoms: 6 N by 0.08 Å outwards on average. By the cell's stress and the host's bulk modulus, each atom of Zn would shrink the crystal by 0.6 Å³, or 6% of a mean atom's volume. The Zn itself has next to no moment. The cell has a net moment of 1.70 μB. The heat is that of this magnetic state, though a real metal may screen such moments, and the functional may overstate them.", "The remaining notes are on the crystal's structure and ground state.", "The crystal lies 22 meV per atom above another structure of this formula, a measured one (COD 2106407) in space group P-62m."]}, "run_times": {"this_property": ["Choice of a supercell: 3 s on 16 vCPUs (Intel Xeon).", "r²SCAN single point, 3 runs (2 atoms, 6,912 k-points): 11 to 13 s each on 4 vCPUs (Intel Xeon), summing to 36 s.", "r²SCAN single point, 4 runs (64 atoms): from 85 s (3×3×3 k-mesh, spin-polarised) to 5.0 min (6×6×6 k-mesh, spin-polarised) on 16 vCPUs (AMD EPYC), summing to 12 min.", "r²SCAN relaxation in a fixed cell, 5 runs (64 atoms, 3×3×3 k-mesh): from 43 s (5 steps) to 87 s (spin-polarised, 4 steps) on 16 vCPUs (AMD EPYC), summing to 4.7 min.", "Together these used 4.5 vCPU-hours.", "Its runs, timed or not, include those on the perfect crystal, but not any shared ones behind its elements' energies and its competing phases."]}}